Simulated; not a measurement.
{"formula": "Na3GeTe3", "space_group": "P2_1/c", "property": "spin–orbit splittings at the band edges", "method": {"name": "r²SCAN with spin–orbit coupling", "program": "dft", "known_error": "In our tests on 11 semiconductors with no atom heavier than tellurium, r²SCAN's split-off energies were typically 5% under the measured ones (in Carrier and Wei, arXiv:cond-mat/0403409), while its gaps are usually too narrow, and its spin splittings have had only one test against measurement (Sakano et al., arXiv:1205.3005)."}, "notes": ["The bands, and so the gap, were made self-consistent with spin–orbit coupling, with no atom moved.", "The crystal has an inversion, which with time reversal keeps every level twofold, so no band's spins are split.", "Coordinates of k are in the reciprocal axes of the conventional cell.", "The remaining notes are on the crystal's structure and ground state.", "The gap in r²SCAN+rVV10 is typically 20 to 30% too narrow, by our tests."], "caution": "The crystal's structure or ground state is in some doubt; see the notes after the results.", "structure": {"cell": {"a": 8.829, "b": 12.828, "c": 8.876, "beta": 119.94}, "sites": [["Na", "4e", 0.0066, 0.1539, 0.0236], ["Na", "4e", 0.232, 0.0606, 0.528], ["Na", "4e", 0.4677, 0.7284, 0.2198], ["Ge", "4e", 0.3471, 0.0096, 0.9647], ["Te", "4e", 0.1586, 0.6244, 0.2282], ["Te", "4e", 0.2501, 0.1987, 0.8641], ["Te", "4e", 0.3413, 0.529, 0.7464]], "relaxed_in": "r²SCAN+rVV10", "starting_structure": "a calculated one from the Materials Project"}, "values": {"r²SCAN_gap_without_the_coupling_eV": 1.63, "r²SCAN_gap_with_the_coupling_eV": 1.59, "valence_top_at": "near k = (0.12, 0, −0.29)", "conduction_bottom_at": "near k = (0.12, 0, −0.29)", "valence_spin_splitting_meV": 0, "valence_spin_splitting_coefficient_α_eV_Å": 0, "conduction_spin_splitting_meV": 0, "conduction_spin_splitting_coefficient_α_eV_Å": 0}, "ground_state": {"method": "r²SCAN+rVV10", "program": "dft", "energy_above_hull_meV_per_atom": 11, "magnetic_order": "none"}, "notes_on_the_results": {"notes": ["Without the coupling, neither edge is a threefold level that lies clear of the other bands, so no split-off energy is given.", "The remaining notes are on the crystal's structure and ground state.", "Learned potentials relaxed some other structures of this formula and put them higher, and DFT didn't calculate them, so one may still be lower."]}, "run_times": {"this_property": ["r²SCAN single point (28 atoms, 16 k-points): 30 s on 4 vCPUs (AMD EPYC).", "r²SCAN single point (28 atoms, 48 k-points): 19 s on 16 vCPUs (AMD EPYC).", "r²SCAN single point with band energies, 3 runs (28 atoms, 16 k-points): from 17 s (bands at 10 k-points) to 36 s (bands at 38 k-points) on 16 vCPUs (AMD EPYC), summing to 84 s.", "r²SCAN+SOC single point with band energies (28 atoms, 16 k-points, with a search for the band edges over many further k-points): 42 s on 16 vCPUs (AMD EPYC).", "Together these used 41 vCPU-minutes."]}}